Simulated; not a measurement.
{"formula": "Ca2MgRh4P3", "space_group": "P-4m2", "property": "electric field gradients and quadrupole couplings", "method": {"name": "r²SCAN", "program": "dft", "known_error": "In our tests on 74 crystals, 83 quadrupole couplings of various elements lay typically 10% from the measured ones, and within 25% four times in five, though small ones can be far off."}, "notes": ["The gradients are for atoms at rest. Vzz is the tensor's principal value of largest size. A coupling is the size of eQVzz/h, for the isotope's tabulated quadrupole moment Q (Stone, IAEA, INDC(NDS)-0833, 2021). A site's number counts its element's sites in the structure's order."], "caution": "Some of these results are doubtful; see the notes after them.", "structure": {"cell": {"a": 4.009, "c": 10.209}, "sites": [["Ca", "2g", 0, 0.5, 0.2532], ["Mg", "1a", 0, 0, 0], ["Rh", "1c", 0.5, 0.5, 0.5], ["Rh", "1d", 0, 0, 0.5], ["Rh", "2g", 0, 0.5, 0.8499], ["P", "1b", 0.5, 0.5, 0], ["P", "2g", 0, 0.5, 0.6297]], "relaxed_in": "r²SCAN", "starting_structure": "a calculated one from the Alexandria database"}, "values": {"sites": {"Ca": {"Vzz_1e21_V_per_m2": 1.65, "asymmetry": 0.15, "isotope": "43Ca", "quadrupole_coupling_size_MHz": 1.63, "highest_NQR_line_MHz": 0.348}, "Mg": {"Vzz_1e21_V_per_m2": -0.21, "asymmetry": 0.0, "Vzz_axis": "along c", "isotope": "25Mg", "quadrupole_coupling_size_MHz": 1.01, "highest_NQR_line_MHz": 0.304}, "Rh1": {"Vzz_1e21_V_per_m2": -1.31, "asymmetry": 0.0}, "Rh2": {"Vzz_1e21_V_per_m2": 2.17, "asymmetry": 0.0}, "Rh3": {"Vzz_1e21_V_per_m2": 13.6, "asymmetry": 0.43}, "P1": {"Vzz_1e21_V_per_m2": 1.24, "asymmetry": 0.0}, "P2": {"Vzz_1e21_V_per_m2": -3.47, "asymmetry": 0.43}}}, "ground_state": {"method": "r²SCAN", "program": "dft", "energy_above_hull_meV_per_atom": 52, "magnetic_order": "none"}, "notes_on_the_results": {"notes": ["At Mg, a coarser mesh of k-points changes the gradient by 9%.", "At Ca, Rh1, Rh2, Rh3, P1 and P2, a coarser mesh of k-points may change the gradient by up to a quarter, or by 0.04 × 10²¹ V/m² where it is small."]}, "run_times": {"this_property": ["r²SCAN single point with electric field gradients (10 atoms, 2,400 k-points): 20 s on 16 vCPUs (AMD EPYC).", "r²SCAN single point with electric field gradients (10 atoms, 1,152 k-points): 46 s on 4 vCPUs (AMD EPYC).", "Together these used 8.4 vCPU-minutes."]}}